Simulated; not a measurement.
{"material": "amorphous SiO₂/largely crystalline HfO₂ with an oxide layer of 75% Ge and 25% Ca", "family": "dipole layers between amorphous silica and largely crystalline hafnia", "design": {"dopant": "Ge", "codopant": "Ca", "share": 25}, "added_cations_1e14_per_cm2": {"Ca": 1.81, "Ge": 5.44}, "method": "Learned potentials made this structure. NEP89 quenched the two films, and PET-MAD relaxed them, and then, with every mass set to 25 u, melted the middle of the stack at 5000 K, held it at 3200 K for 4.5 ps, cooled it to 1400 K in 9 ps and then to 100 K, and relaxed it. r²SCAN at 500 eV (PAW, Γ point, dipole correction) then relaxed it for up to 12 steps, towards 0.12 eV/Å. Atoms tagged 0 stayed where the potentials put them, and those tagged 2 moved as one body. The undoped stacks' and crystalline oxides' values were calculated beforehand in the DFT code, with the same PAW files. A threshold shift is the vacuum step of a blank, which is the same stack with a layer of HfO₂, less this stack's.", "check_against_measurements": "This method missed its check: for six elements, differences between mean shifts were 0.32 V off, where 0.25 was allowed and predicting no change gives 0.44. That supports a large change's direction, and not its size. The other quantities are unchecked. No measured shift was compared for Ca. No measured shift was compared for Ge.", "limits": "There is no silicon channel, gate metal or fixed charge, and the layer was put at the interface by hand. The potentials have no explicit long-range electrostatics. PET-MAD's energies favour large dipoles more than r²SCAN's do, so it probably exaggerates differences between layers. The slab's free faces can set its gap. The melt's height is fixed by an assumed volume for each oxide, which the added thickness mostly repeats.", "note": "This is one small glass. Its step scatters from glass to glass by 0.6 to 1.2 V, depending on the layer, so only the mean of many is a prediction. A state's shares are as the DFT code divides it among the atoms, and another division would give other shares.", "zero_of_the_shifts": "The blank only adds HfO₂ to HfO₂, which should shift nothing, yet its vacuum step lies 0.26 ± 0.05 V from that of the stack with no layer, for an unknown cause. So the zero of these shifts is unsure by about that much, and those from the blank were mostly more negative than the measured ones. This layer's mean shift is negative from the blank and positive from the stack with no layer, so the calculation doesn't show which way it moves a threshold.", "threshold_shift_of_all_cells_V": {"mean": -0.26, "standard_error": 0.087, "cells": 128, "mean_from_the_stack_with_no_layer": 0.005}, "r2SCAN": {"vacuum_step_hafnia_less_silica_eV": -0.695, "slab_gap_eV": 3.753, "highest_filled_state_shares": {"O": 0.95, "Si": 0.0, "Hf": 0.04, "Ge": 0.0, "Ca": 0.0}, "lowest_empty_state_shares": {"O": 0.58, "Si": 0.03, "Hf": 0.24, "Ge": 0.12, "Ca": 0.02}, "threshold_shift_V": 0.147, "largest_force_left_eV_per_angstrom": 0.605, "dopants": {"Ca": {"effective_coordination_number": 4.12, "oxygen_bond_angstrom": 2.31, "share_of_its_oxygens_on_Si": 0.33, "share_of_its_oxygens_on_Hf": 0.67}, "Ge": {"effective_coordination_number": 4.37, "oxygen_bond_angstrom": 1.802, "share_of_its_oxygens_on_Si": 0.21, "share_of_its_oxygens_on_Hf": 0.71}}, "Si_O_Si_bridges": 44, "oxygens_on_one_Si": 8, "O_O_bonds": 0}, "structure_from_the_learned_potentials": {"cell_angstrom": [10.5, 10.5, 29.0], "elements": "O O Si Si O O O O O Si O O O Si Si Si O O Si O Si O O Si O Si O Si O O O O O O O Si Si O Si O Si Si Si O O O Si Si O Si O O O O Si O O Si O O O O O O Si O O O O O Si O Hf O O O O Hf Hf Hf O O O O O Hf O Hf O Hf O O O O Hf Hf O O Hf O O O Hf Hf Hf O O O O Hf O O Hf O O Hf Hf O O O O O O O O Hf O Hf O O O O Hf O O O Hf Hf O Hf O O Hf O Ge O O O O O Ge O Ge O O O Ca Ge Ge O O O Ca Ge O O", "tags": "0101110001010011111010110011101101100000001000010100000110111011010100112212122211112121211122221212111212221122211211221221111211121221222112121111111111111111111111", "positions_angstrom": [[4.548, 9.423, 6.268], [9.822, 3.52, 9.331], [1.286, 8.733, 8.877], [0.651, 2.652, 9.652], [3.134, 0.643, 16.507], [3.594, 0.98, 10.977], [8.358, 1.677, 8.438], [8.595, 7.397, 7.731], [8.01, 4.345, 7.543], [4.725, 6.301, 10.247], [7.079, 8.586, 5.778], [0.54, 1.65, 10.914], [4.397, 6.359, 8.655], [4.321, 5.8, 7.158], [5.694, 8.568, 12.238], [3.351, 0.251, 12.441], [8.896, 8.796, 9.895], [6.854, 3.158, 12.25], [9.119, 6.145, 11.702], [0.946, 1.65, 8.42], [9.365, 7.413, 9.137], [2.76, 8.645, 8.189], [5.886, 1.342, 9.665], [2.132, 0.688, 15.224], [8.089, 6.135, 5.552], [7.242, 4.876, 6.199], [4.507, 9.645, 12.522], [4.362, 1.9, 9.82], [1.757, 10.401, 12.478], [6.336, 0.711, 5.296], [5.147, 7.701, 10.955], [3.344, 5.734, 10.926], [6.229, 2.314, 7.335], [7.802, 5.521, 12.33], [2.261, 3.76, 12.381], [0.662, 1.818, 6.809], [0.393, 9.435, 6.202], [3.767, 2.085, 8.27], [6.037, 2.273, 5.738], [2.039, 2.406, 6.233], [8.977, 3.139, 8.007], [6.831, 1.205, 8.336], [0.634, 0.098, 11.337], [0.237, 0.528, 5.903], [6.647, 10.227, 7.715], [4.456, 2.57, 5.597], [3.451, 2.866, 6.852], [8.65, 9.001, 11.486], [1.895, 8.942, 5.76], [2.893, 4.179, 10.945], [9.952, 2.892, 6.724], [6.951, 3.549, 5.226], [3.434, 4.455, 7.135], [9.718, 8.455, 5.609], [8.378, 7.651, 6.144], [4.224, 3.34, 10.544], [1.784, 3.775, 9.837], [3.227, 8.516, 6.615], [9.653, 10.231, 11.978], [0.014, 5.429, 12.079], [3.332, 0.844, 14.027], [3.613, 6.975, 6.288], [5.382, 4.88, 13.207], [5.953, 5.28, 10.526], [6.135, 9.835, 6.218], [8.922, 6.192, 10.085], [0.512, 7.299, 9.054], [9.209, 7.689, 12.245], [0.296, 9.447, 7.815], [5.799, 5.492, 6.592], [6.434, 4.698, 11.962], [1.2, 9.594, 10.214], [1.516, 0.169, 22.244], [5.35, 8.923, 21.765], [7.238, 7.346, 16.205], [0.147, 0.173, 23.717], [0.754, 9.15, 17.892], [9.352, 1.918, 23.344], [1.515, 7.169, 22.243], [9.352, 8.917, 23.347], [3.94, 7.096, 20.021], [8.455, 5.883, 18.088], [1.202, 0.134, 20.117], [0.785, 5.865, 18.187], [5.396, 7.172, 23.723], [4.929, 8.821, 19.692], [8.207, 0.168, 23.772], [5.177, 5.447, 19.654], [2.627, 1.919, 21.96], [9.96, 5.394, 19.587], [4.902, 2.978, 15.237], [1.088, 1.949, 15.224], [0.148, 7.172, 23.717], [8.207, 3.669, 23.771], [4.1, 8.918, 23.348], [6.764, 7.169, 22.249], [6.513, 7.18, 20.062], [0.1, 5.425, 21.76], [10.307, 1.971, 19.694], [7.875, 1.919, 21.961], [3.573, 2.252, 18.782], [1.134, 1.967, 18.163], [6.598, 3.41, 14.258], [1.515, 3.669, 22.243], [10.16, 8.793, 19.709], [8.207, 7.168, 23.774], [5.396, 0.171, 23.722], [7.876, 5.42, 21.96], [2.361, 3.925, 16.809], [5.374, 1.757, 19.607], [7.878, 8.918, 21.961], [5.396, 3.671, 23.723], [4.099, 5.418, 23.349], [9.191, 0.306, 19.313], [1.276, 3.679, 20.027], [4.1, 1.918, 23.35], [5.286, 1.033, 15.784], [9.308, 7.114, 20.264], [0.101, 8.923, 21.76], [5.349, 5.424, 21.766], [3.316, 5.009, 18.893], [0.147, 3.67, 23.715], [2.955, 3.67, 23.771], [4.027, 0.148, 19.875], [9.886, 4.048, 16.455], [7.665, 10.298, 18.083], [3.286, 8.83, 18.31], [6.765, 0.168, 22.25], [6.617, 0.163, 20.033], [6.07, 3.612, 20.011], [9.155, 3.526, 19.618], [2.955, 0.169, 23.772], [2.492, 0.237, 18.541], [0.1, 1.924, 21.758], [2.629, 8.919, 21.957], [8.541, 8.5, 18.361], [9.352, 5.419, 23.345], [6.764, 3.669, 22.249], [5.349, 1.924, 21.765], [2.438, 6.966, 18.62], [7.042, 1.516, 14.843], [2.954, 7.169, 23.77], [8.907, 5.858, 16.154], [2.627, 5.419, 21.959], [7.15, 7.227, 18.168], [9.015, 10.306, 16.391], [6.153, 8.851, 18.101], [6.095, 1.216, 17.658], [6.016, 7.726, 13.562], [1.28, 4.726, 14.551], [0.61, 4.082, 13.016], [4.299, 6.924, 15.665], [2.34, 3.502, 18.555], [9.929, 2.915, 13.339], [10.048, 7.529, 15.789], [5.578, 9.608, 15.52], [3.726, 4.988, 14.792], [10.371, 9.136, 16.342], [0.922, 3.597, 15.885], [5.835, 6.022, 17.946], [1.046, 9.952, 15.2], [7.664, 4.764, 15.133], [9.286, 1.085, 14.338], [5.701, 7.849, 15.333], [7.098, 9.328, 11.805], [1.336, 7.511, 20.123]]}, "structure_after_r2SCAN": {"cell_angstrom": [10.5, 10.5, 29.0], "elements": "O O Si Si O O O O O Si O O O Si Si Si O O Si O Si O O Si O Si O Si O O O O O O O Si Si O Si O Si Si Si O O O Si Si O Si O O O O Si O O Si O O O O O O Si O O O O O Si O Hf O O O O Hf Hf Hf O O O O O Hf O Hf O Hf O O O O Hf Hf O O Hf O O O Hf Hf Hf O O O O Hf O O Hf O O Hf Hf O O O O O O O O Hf O Hf O O O O Hf O O O Hf Hf O Hf O O Hf O Ge O O O O O Ge O Ge O O O Ca Ge Ge O O O Ca Ge O O", "tags": "0101110001010011111010110011101101100000001000010100000110111011010100112212122211112121211122221212111212221122211211221221111211121221222112121111111111111111111111", "positions_angstrom": [[4.548, 9.423, 6.268], [9.835, 3.522, 9.324], [1.286, 8.733, 8.877], [0.645, 2.638, 9.665], [4.046, 1.096, 16.132], [3.597, 0.736, 10.723], [8.358, 1.677, 8.438], [8.595, 7.397, 7.731], [8.01, 4.345, 7.543], [4.81, 6.163, 10.23], [7.079, 8.586, 5.778], [0.48, 1.615, 10.912], [4.397, 6.359, 8.655], [4.321, 5.8, 7.158], [5.724, 8.424, 12.327], [3.456, 0.179, 12.255], [8.887, 8.773, 9.937], [7.126, 2.966, 11.958], [9.215, 6.096, 11.666], [0.946, 1.65, 8.42], [9.366, 7.416, 9.139], [2.76, 8.645, 8.189], [5.911, 1.34, 9.659], [2.91, 0.976, 14.976], [8.089, 6.135, 5.552], [7.242, 4.876, 6.199], [4.442, 9.425, 12.412], [4.369, 1.828, 9.785], [1.828, 10.452, 12.436], [6.336, 0.711, 5.296], [5.327, 7.462, 11.055], [3.444, 5.604, 10.936], [6.229, 2.314, 7.335], [8.01, 5.209, 12.223], [2.241, 3.723, 12.452], [0.662, 1.818, 6.809], [0.393, 9.435, 6.202], [3.767, 2.085, 8.27], [6.037, 2.273, 5.738], [2.039, 2.406, 6.233], [8.977, 3.139, 8.007], [6.831, 1.205, 8.336], [0.671, 0.069, 11.319], [0.237, 0.528, 5.903], [6.647, 10.227, 7.715], [4.456, 2.57, 5.597], [3.451, 2.866, 6.852], [8.648, 8.959, 11.538], [1.895, 8.942, 5.76], [2.915, 4.08, 11.025], [9.952, 2.892, 6.724], [6.951, 3.549, 5.226], [3.434, 4.455, 7.135], [9.718, 8.455, 5.609], [8.378, 7.651, 6.144], [4.213, 3.164, 10.683], [1.814, 3.712, 9.894], [3.227, 8.516, 6.615], [9.728, 10.142, 12.004], [0.164, 5.513, 12.067], [3.741, 1.101, 13.562], [3.613, 6.975, 6.288], [5.74, 4.774, 13.07], [6.026, 5.084, 10.342], [6.135, 9.835, 6.218], [8.959, 6.17, 10.065], [0.512, 7.299, 9.054], [9.147, 7.61, 12.269], [0.296, 9.447, 7.815], [5.799, 5.492, 6.592], [6.569, 4.456, 11.743], [1.223, 9.57, 10.212], [2.7, 0.535, 21.927], [6.534, 9.289, 21.448], [8.036, 7.708, 15.923], [1.331, 0.538, 23.4], [1.838, 9.329, 17.606], [10.537, 2.284, 23.027], [2.699, 7.535, 21.926], [10.537, 9.283, 23.03], [5.052, 7.452, 19.563], [9.629, 6.264, 17.794], [2.348, 0.576, 19.785], [1.955, 6.201, 17.789], [6.58, 7.538, 23.406], [6.006, 9.202, 19.418], [9.391, 0.534, 23.456], [6.286, 5.793, 19.348], [3.811, 2.285, 21.643], [11.133, 5.772, 19.264], [6.174, 3.33, 15.224], [1.75, 2.171, 14.986], [1.332, 7.537, 23.4], [9.391, 4.035, 23.454], [5.284, 9.283, 23.031], [7.948, 7.535, 21.932], [7.624, 7.52, 19.744], [1.284, 5.79, 21.443], [11.384, 2.376, 19.41], [9.059, 2.285, 21.644], [4.683, 2.616, 18.39], [2.143, 2.398, 17.753], [7.755, 3.551, 13.875], [2.699, 4.035, 21.926], [11.321, 9.074, 19.437], [9.391, 7.534, 23.457], [6.58, 0.536, 23.405], [9.06, 5.786, 21.643], [3.273, 4.203, 16.399], [6.486, 2.127, 19.323], [9.062, 9.284, 21.644], [6.58, 4.036, 23.406], [5.283, 5.784, 23.032], [10.334, 0.676, 19.054], [2.452, 4.024, 19.681], [5.284, 2.283, 23.033], [6.306, 1.387, 15.65], [10.438, 7.441, 20.004], [1.285, 9.289, 21.444], [6.533, 5.789, 21.449], [4.486, 5.354, 18.408], [1.331, 4.036, 23.398], [4.139, 4.036, 23.454], [5.147, 0.574, 19.622], [10.741, 4.126, 16.808], [8.776, 10.62, 17.905], [4.382, 9.337, 18.056], [7.949, 0.534, 21.933], [7.748, 0.541, 19.768], [7.172, 3.964, 19.709], [10.278, 3.95, 19.648], [4.139, 0.534, 23.455], [3.62, 0.667, 18.254], [1.284, 2.29, 21.441], [3.813, 9.285, 21.64], [9.637, 8.826, 18.106], [10.536, 5.784, 23.028], [7.948, 4.035, 21.932], [6.533, 2.29, 21.448], [3.619, 7.369, 18.074], [7.962, 1.63, 14.565], [4.138, 7.534, 23.453], [10.077, 5.927, 15.874], [3.812, 5.785, 21.642], [8.268, 7.534, 17.855], [10.029, 10.558, 16.198], [7.227, 9.186, 17.847], [7.224, 1.514, 17.427], [5.985, 7.665, 13.739], [1.215, 4.901, 14.676], [0.69, 4.228, 13.118], [4.929, 7.396, 16.271], [3.468, 3.903, 18.193], [9.94, 3.064, 13.346], [10.916, 7.782, 15.503], [6.272, 9.922, 15.314], [5.009, 5.276, 15.104], [11.329, 9.318, 16.154], [1.658, 3.613, 16.01], [7.081, 6.179, 17.67], [1.987, 10.141, 15.044], [8.704, 5.045, 14.845], [10.069, 1.012, 14.153], [6.345, 8.193, 15.477], [7.1, 9.249, 11.899], [2.488, 7.82, 19.752]]}, "run_times": ["melt and quench of 2 cells with the learned potential PET-MAD, 64 runs (166 atoms): 2,285 to 4,811 s each on 4 vCPUs (AMD EPYC, Intel Xeon).", "r²SCAN relaxation, 128 runs (166 atoms): 95 to 694 s each on 16 vCPUs (AMD EPYC, Intel Xeon).", "HSE06 single point, 4 runs (166 atoms): 393 to 558 s each on 16 vCPUs (AMD EPYC)."]}